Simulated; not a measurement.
{"title": "The resistivity that dilute S adds to Ag", "method": "Plane-wave PAW DFT in our DFT code, at 570 eV with a Fermi–Dirac smearing of 0.1 eV. In a small cell of 64 sites, r²SCAN relaxed each defect from one or more shaken starts with no symmetry, and the lowest end was searched for lower electronic and magnetic states in each functional but LAK, which is run without spin, and only where r²SCAN finds no moment. A moment that gains under 0.01 eV is dropped. That form, and up to two within 0.2 eV of it, were then relaxed with their symmetry held in a large cell of 216 sites at the crystal's own lattice, which chose between them. The resistivity is that of a lone defect in the infinite metal, to all orders in the large cell's self-consistent potential (on 3×3×3 k-points), and is averaged over its equivalent sites and orientations. One at.% is one defect for each 100 of the crystal's atoms. PBEsol, RPBE and LAK take the same structure, scaled to their own volume of the crystal. It's the cold, dilute limit, with no phonons, clusters or Kondo effect, and with no spin–orbit coupling unless that is named.", "our tests": "In our r²SCAN tests on about ten symmetric defects in six good metals, a denser mesh or a smearing of 0.04 eV changed the resistivity by at most 2%, and a cell of half the size by at most 4% (or 5% for one very weak scatterer). On 28 impurities' places, about twice as many fresh starts of the same kinds found nothing lower by more than about 0.01 eV, but other kinds of start often did. The functionals' spread is no bound on the error. Every guest between the sites also had a separate search, which began with it in a host atom's place. That found a lower form for about one in twelve, all in compounds, and their records give that form or tell of it. About half of all the guests between the sites also had a wider search in VASP, which led to a form lower than ours for about 4% of them, so some of the rest probably have one too. Where H, B, C, N, O, F, P, S, Cl or Ar stands for a host atom, it was also searched from farther off that site. That found a lower form or pair at about one site in five, as their records say. Other guests had that search only in a few roomy hosts. About 600 of the searched sites also had a wider search in VASP, which led to a still lower form or pair at about 4% of them, so some of the rest probably have one too.", "lab check": "This method passed its lab check on elemental metals. The main method differed from the measured residual resistivities of 67 solutes and vacancies, in 12 elemental metals, by 30% on average, where our limit for passing is 35%. The 6 vacancies were off by a factor of 1.6 on average (5 too high), and the 12 solutes in cobalt by a factor of 1.6 on average (11 too low). The worst was a magnetic solute, too low by a factor of 4.9 in r²SCAN, but within a quarter in three other functionals. The main method differed from 6 less certain values, among them Ru's only two, by a factor of 2.3 on average. We found no measurement for Rh, Ir or a compound.", "host": {"formula": "Ag", "structure": "fcc", "space group": "Fm-3m (225)", "a, b and c in r²SCAN, Å": [4.105, 4.105, 4.105]}, "defects": [{"defect": "S between the sites", "the added resistivity in the dilute limit, in µΩ·cm per at.%, as a mean over directions": {"r²SCAN": 9.85, "PBEsol": 9.98, "RPBE": 9.77, "LAK": 9.29}, "the methods' range, as % of their mean": 7, "that resistivity from the small cell, in r²SCAN": {"relaxed": 9.82}, "the relaxed defect, in r²SCAN": {"nearest atoms' distances from it, Å (and those of their sites in the perfect crystal)": ["6 Ag at 2.43 (2.05)"], "largest move of a host atom, Å": 0.37, "swelling of the crystal at a fixed number of sites, Å³, from the stress": 32.9, "Bader charge, e": -0.67}, "search": {"starts": 4, "of which ended in this form": 3, "next lowest ends, in r²SCAN": [{"eV higher, in the small cell": 0.67, "nearest atoms": {"Ag": 4}, "shortest distance, Å": 2.28}]}}, {"defect": "S on the Ag site", "the added resistivity in the dilute limit, in µΩ·cm per at.%, as a mean over directions": {"r²SCAN": 9.22, "PBEsol": 9.71, "RPBE": 9.15, "LAK": 8.45}, "the methods' range, as % of their mean": 14, "that resistivity from the small cell, in r²SCAN": {"relaxed": 9.22, "with the host's atoms left on their sites": 9.26}, "the relaxed defect, in r²SCAN": {"nearest atoms' distances from it, Å (and those of their sites in the perfect crystal)": ["12 Ag at 2.92 (2.90)"], "largest move of a host atom, Å": 0.02, "swelling of the crystal at a fixed number of sites, Å³, from the stress": 1.8, "Bader charge, e": -0.69}, "search": {"starts": 2, "of which ended in this form": 2}}], "where it sits": {"about": "Each place's energy over the lowest one's, in eV, with any host atom that it replaces returned to the crystal. Vibrations are left out, and this doesn't say how much dissolves.", "between the sites": {"r²SCAN": 1.38, "PBEsol": 1.62, "RPBE": 1.05}, "on the Ag site": {"r²SCAN": 0.0, "PBEsol": 0.0, "RPBE": 0.0}}, "series": ["The resistivity of S between the sites in conductors for wiring", "The resistivity of foreign atoms between the sites of Ag", "The resistivity of S in place of an atom in conductors for wiring", "The resistivity of foreign atoms on the Ag site of Ag"], "structures, in r²SCAN": {"crystal": {"primitive vectors, Å": [[0.0, 2.0523, 2.0523], [2.0523, 0.0, 2.0523], [2.0523, 2.0523, 0.0]], "atoms, Å": ["Ag 0 0 0"], "supercell, in primitive vectors": [[6, 0, 0], [0, 6, 0], [0, 0, 6]]}, "S between the sites": {"place in the crystal, Å": [2.052, 2.052, 2.052], "nearest atoms, from there": ["S 0 0 0", "Ag 0 0 -2.425", "Ag 0 -2.425 0", "Ag 2.425 0 0", "Ag -2.425 0 0", "Ag 0 2.425 0", "Ag 0 0 2.425", "Ag -2.072 -2.072 -2.072", "Ag 2.072 2.072 -2.072", "Ag 2.072 -2.072 2.072", "Ag 2.072 2.072 2.072", "Ag -2.072 -2.072 2.072", "Ag -2.072 2.072 -2.072", "Ag -2.072 2.072 2.072", "Ag 2.072 -2.072 -2.072"]}, "S on the Ag site": {"place in the crystal, Å": [0.0, 0.0, 0.0], "nearest atoms, from there": ["S 0 0 0", "Ag 2.064 2.064 0", "Ag -2.064 -2.064 0", "Ag 2.064 0 2.064", "Ag 0 -2.064 2.064", "Ag -2.064 0 -2.064", "Ag 0 2.064 -2.064", "Ag 0 2.064 2.064", "Ag -2.064 0 2.064", "Ag -2.064 2.064 0", "Ag 0 -2.064 -2.064", "Ag 2.064 0 -2.064", "Ag 2.064 -2.064 0", "Ag 0 0 4.122", "Ag 0 4.122 0", "Ag -4.122 0 0", "Ag 4.122 0 0", "Ag 0 -4.122 0", "Ag 0 0 -4.122"]}}, "run_times": ["r²SCAN relaxation of the perfect crystal in our DFT code (1 atoms): 7 s on 8 vCPUs (AMD EPYC).", "r²SCAN relaxations from several starts, without symmetry, in our DFT code, 2 runs (64 to 65 atoms): 1,223 to 1,997 s each on 16 vCPUs (AMD EPYC 9755).", "r²SCAN search for lower electronic states in our DFT code, 2 runs (64 to 65 atoms): 834 to 1,272 s each on 16 vCPUs (AMD EPYC 9755, Intel Xeon).", "PBEsol stresses of the perfect crystal, for its volume, in our DFT code (1 atoms): 8 s on 8 vCPUs (AMD EPYC).", "PBEsol search for lower electronic states in our DFT code, 2 runs (64 to 65 atoms): 157 to 233 s each on 16 vCPUs (AMD EPYC, Intel Xeon 6975P-C).", "RPBE stresses of the perfect crystal, for its volume, in our DFT code (1 atoms): 8 s on 8 vCPUs (AMD EPYC).", "RPBE search for lower electronic states in our DFT code, 2 runs (64 to 65 atoms): 368 to 430 s each on 16 vCPUs (Intel Xeon, Intel Xeon 6975P-C).", "r²SCAN relaxation in our DFT code, 2 runs (216 to 217 atoms): 94 to 283 s each on 16 vCPUs (AMD EPYC, AMD EPYC 9755).", "r²SCAN residual resistivity in our DFT code, 5 runs (64 to 217 atoms): 34 to 599 s each on 16 vCPUs (AMD EPYC, AMD EPYC 9755, Intel Xeon, Intel Xeon 6975P-C).", "PBEsol residual resistivity in our DFT code, 2 runs (216 to 217 atoms): 471 to 477 s each on 16 vCPUs (AMD EPYC 9755, Intel Xeon 6975P-C).", "RPBE residual resistivity in our DFT code, 2 runs (216 to 217 atoms): 232 to 475 s each on 16 vCPUs (AMD EPYC 9R45, Intel Xeon 6975P-C).", "LAK stresses of the perfect crystal, for its volume, in our DFT code (1 atoms): 7 s on 8 vCPUs (AMD EPYC).", "LAK residual resistivity in our DFT code, 2 runs (216 to 217 atoms): 571 to 596 s each on 16 vCPUs (Intel Xeon, Intel Xeon 6975P-C).", "r²SCAN single point on the perfect supercell in our DFT code, 2 runs (64 to 216 atoms): 25 to 30 s each on 16 vCPUs (AMD EPYC, Intel Xeon).", "PBEsol single point on the perfect supercell in our DFT code (216 atoms): 34 s on 16 vCPUs (AMD EPYC).", "RPBE single point on the perfect supercell in our DFT code (216 atoms): 40 s on 16 vCPUs (AMD EPYC).", "r²SCAN stresses of the perfect crystal, for its volume, in our DFT code (1 atoms): 6 s on 8 vCPUs (AMD EPYC)."]}